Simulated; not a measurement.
{"formula": "La2Zn2Ge3", "space_group": "Cmcm", "property": "optical response and colour of a metal", "method": {"name": "r²SCAN", "program": "dft", "known_error": "In our tests on 21 metals, its reflectance near 633 nm missed the measured one by 4 percentage points in the median, but by 19 to 28 in copper, TiN and AuAl₂, and in an earlier test by 38 in VN."}, "notes": ["The spectrum is that of independent particles, without local fields or spin–orbit coupling. The free electrons' damping isn't calculated, but taken as 0.1 eV. The transitions between bands are smeared by 0.1 eV, and their lifetimes, which would smooth peaks and dips, are left out.", "A reflectance is a flat surface's at normal incidence, and the colour is that of its mirror reflection in daylight. They and ε are means over polarisations. The film is free-standing and has that mean ε, and the sunlight is AM1.5G. The sphere is far smaller than the wavelength, and a value for a range is a mean over photon energy. The dip is the lowest clear local minimum from 390 to 750 nm, and its place is only rough.", "r²SCAN misplaces the f levels of La, so the transitions from or to them are unreliable.", "The lowest plasmon is taken as the first energy at which ε₁ rises through zero with an ε₂ under 2, or under 5 if that zero is sharp. The strongest peak of energy loss can lie far higher. Over 8 eV ε₁ often grazes zero, so the plasmon can be many eV wide, and another zero could have counted. Its energy hasn't been tested against measurement."], "values": {"unscreened_plasma_energy_of_free_electrons_eV": 2.88, "least_unscreened_plasma_energy_over_polarisations_eV": 2.66, "polarisation_of_plasmon_and_onset": "along a", "lowest_plasmon_eV": 14.25, "interband_onset_eV": null, "reflectance_percent": {"450 nm": 51, "550 nm": 53, "633 nm": 52, "650 nm": 52}, "permittivity_at_633_nm": {"ε1": 2.5, "ε2": 19}, "dip_in_reflectance": {"wavelength_nm": 490, "reflectance_percent": 50}, "interband_ε2": {"0.5 eV": 83, "0.75 eV": 55, "1 eV": 44, "1.25 eV": 28, "1.5 eV": 20, "2 eV": 19, "3 eV": 18, "5 eV": 7.9}, "colour_CIELAB": {"L*": 77, "a*": 0, "b*": 1, "C*": 1}, "sunlight_absorbed_by_an_opaque_piece_percent": 42, "daylight_through_a_10_nm_film_percent": 23, "width_of_hyperbolic_range_eV": 0.0, "absorption_of_a_small_sphere_in_water_um2_per_um3": {"400 to 700 nm": 14, "700 to 1350 nm": 5.6}, "mean_interband_ε2_from_800_to_2500_nm": 43}, "structure": {"cell": {"a": 4.452, "b": 19.565, "c": 7.006}, "sites": [["La", "4c", 0, 0.046, 0.25], ["La", "4c", 0, 0.8383, 0.25], ["Zn", "8f", 0, 0.3178, 0.5641], ["Ge", "4c", 0, 0.2145, 0.25], ["Ge", "8f", 0, 0.4368, 0.0701]], "relaxed_in": "r²SCAN", "starting_structure": "a calculated one from the Alexandria database"}, "ground_state": {"method": "r²SCAN", "program": "dft", "energy_above_hull_meV_per_atom": 85, "magnetic_order": "none"}, "notes_on_the_results": {"notes": ["The free electrons' plasma energy is 2.88 eV (3.1 along a, 2.9 along b and 2.7 along c). The plasmon is given for light polarised along a, where the crystal conducts best. That polarisation's ε₁ first rises through zero at 1.64 eV, but with an ε₂ of 16 that is too damped to count as a plasmon. The lowest zero that is sharp, or has little loss, is the plasmon at 14.25 eV.", "For light polarised along a, the ε₂ of the transitions between bands is already over 1 at 0.3 eV, the lowest energy that is looked at, so no onset is given. A clear window, in which it stays under 1 just above the plasmon, is looked for only where the plasmon lies under 5 eV.", "At 633 nm, by axis, ε is 4.8 + 17i along a, −4.2 + 19i along b and 6.9 + 23i along c. Depending on the polarisation, it reflects 47% along a, 57% along b and 52% along c, a contrast of 11 points by the unrounded values.", "The absorption of a small sphere of it in water has no strong, clear peak between 0.5 and 5 eV, but rises to 66 μm² per μm³ by 5 eV. The sphere's plasmon needs ε₁ near −3.5 and a small ε₂.", "From 1.34 eV to 3.44 eV, ε₁ is negative for one polarisation and positive for another. But to count as hyperbolic it has to be larger in size than ε₂ in both, and no such range is 0.05 eV wide. Within that stretch it comes nearest at 1.58 eV, where ε is −1.4 + 16i along a, −7.3 + 23i along b and 6.3 + 20i along c."]}, "run_times": {"this_property": ["r²SCAN single point with independent-particle optics (14 atoms, 240 k-points, 120-point k-mesh for the optics, 225 bands, k·p interpolation between the k-points): 1.7 min on 16 vCPUs (Intel Xeon)."]}}